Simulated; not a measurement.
{"formula": "Zr2RhAu3", "space_group": "P4mm", "property": "Bader charges", "method": {"name": "r²SCAN, with Bader's analysis of the density", "program": "our DFT code", "known_error": "In our tests on over 100 crystals, our DFT code's and VASP's mean charges of an element differed by 0.01 e in the median, and by about 0.3 e at most, in perchlorates, where our DFT code's match a calculation with all the electrons."}, "notes": ["Sites are numbered by element in the order of the structure's list, and are given only where an element's atoms differ by 0.05 e or more.", "A Bader charge is not an oxidation state: in a salt it's usually smaller, and in an alloy it also counts how the atoms share the space.", "Our own script averages the atoms' charges, and gives any maximum of the density on a bond between two like atoms of a non-metal or metalloid to those atoms.", "Electrons between the atoms, as in an electride, count as an atom's unless the density has a maximum there.", "The values leave out spin–orbit coupling."], "values": {"mean_charges_e": {"Zr": 1.8, "Rh": -0.86, "Au": -0.91}, "charges_of_unlike_sites_e": {"Au1": -0.85, "Au2": -1.01, "Au3": -0.88}, "mean_basin_volumes_Å3": {"Zr": 13.0, "Rh": 19.3, "Au": 21.2}}, "structure": {"cell": {"a": 3.535, "c": 8.709}, "sites": [["Zr", "1a", 0, 0, 0], ["Zr", "1b", 0.5, 0.5, 0.4815], ["Rh", "1a", 0, 0, 0.3306], ["Au", "1a", 0, 0, 0.658], ["Au", "1b", 0.5, 0.5, 0.1597], ["Au", "1b", 0.5, 0.5, 0.8283]], "relaxed_in": "r²SCAN", "starting_structure": "a calculated one from the Open Quantum Materials Database"}, "ground_state": {"method": "r²SCAN", "program": "our DFT code", "energy_above_hull_meV_per_atom": 0, "magnetic_order": "none"}, "run_times": {"this_property": ["Our DFT code, r²SCAN single point with Bader charges (6 atoms, 784 k-points): 24 s on 4 vCPUs (AMD EPYC)."]}}